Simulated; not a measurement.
{"fragment": "CH3C(CH3)NCHCH2", "formula": "C5H9N", "face": "Ni₂Al₃(10-11)", "about": "Part of a network of reactions for the thermal atomic layer deposition of Ni2Al3 on itself. The slab was cut from the crystal at rev-vdW-DF2's lattice (a = 4.023, c = 4.895 Å), and is 8.5 Å thick, with its lowest 56% of atoms held and Al outermost. In rev-vdW-DF2 it had the lowest surface energy of 27 endings of 9 low-index faces that aren't polar, each in its smallest cell, at chemical potentials midway between those of the film's equilibria with its two neighbouring solids. In rev-vdW-DF2's tests of this slab with Cl, CO and an adatom, a finer k-mesh than the energies' moved an energy of adsorption by up to 0.01 eV (0.9%), a wider cell (where the site was the same) by 0.01 eV (0.9%), and more held layers by 0.04 eV (2.9%), where the percentages are of those energies' mean size.", "method": "Plane-wave PAW DFT. rev-vdW-DF2 made the structures and vibrations, from starts that learned potentials proposed, and r²SCAN+rVV10, optB88-vdW and RPBE are single points on those structures. optB88-vdW is close kin to rev-vdW-DF2, so their agreement shows little, and RPBE has no dispersion, so it binds large fragments too weakly. A star marks what is adsorbed. Each fragment is alone in its cell on a clean face, where a film that grows is crowded and rough. Energies are electronic, with no zero-point energy unless they say so. The slab is Al60Ni30, with its lowest 50 atoms held, in a cell of 1.21 nm² by 27.5 Å, with a dipole correction. Its k-mesh is 2×2 shifted for structures and 3×3 for energies, which are extrapolated from a Gaussian smearing of 0.2 eV. Each energy had a search for lower electronic states. rev-vdW-DF2's also tested for a magnet, and the other methods have spin only where it found one. Free molecules and solids were relaxed in rev-vdW-DF2 too, in cells and meshes of their own, and each method has one cutoff for them and the slab. Atoms count as bonded within 1.22 times the sum of their covalent radii plus 0.1 Å, and hollows of different stacking aren't told apart. Wavenumbers are with the slab held still, so by the reduced mass the stretch of a bond to one of its atoms is too low, by up to about half where that atom is much the lighter.", "search": "The learned potential PET-MAD relaxed 112 starts, which were made by docking it at random sites. It then tried 96 changes to the lowest. Another learned potential relaxed 144 more starts. DFT relaxed 3 of the proposed structures.", "known_errors": ["Against 9 binding energies of H, O and small molecules on Ru, Rh and Ir, derived from measurements, the mean absolute error was 0.33 eV (29% of the mean size) in rev-vdW-DF2, 0.49 (43%) in r²SCAN+rVV10, 0.33 (29%) in optB88-vdW and 0.29 (25%) in RPBE. In rev-vdW-DF2, all of them were too strong. RPBE's error is mostly that of NH₃ and two alkanes, which it binds too weakly or not at all. In rev-vdW-DF2, 7 differences between them of over 0.2 eV (0.61 on average) were 25% off, and 100% had the right sign. So rev-vdW-DF2 missed our pass mark (0.2 eV and 25%, with differences under 50% off and 85% right in sign). Trends between faces are barely tested. No measured case had a halogen, a precursor or a large ligand, or was on Mo or a compound.", "A random 75 early fragments were searched again, about three times as hard and from another seed. In rev-vdW-DF2 that found a state over 0.1 eV lower (3% of a mean formation energy) in 6 of them, by at most 0.8 eV. The larger ones among them had had about 50 to 65 starts on PET-MAD, where later ones have 112."], "first_starts_that_became_something_else_on_PET-MAD": {"cyclo[C(CH3)2CH(CH2)N]*": 3}, "adsorption_energy_eV": {"reaction": "CH3C(CH3)NCHCH2(g) → CH3C(CH3)NCHCH2*", "rev-vdW-DF2": -2.89, "r²SCAN+rVV10": -3.06, "optB88-vdW": -2.97, "RPBE": -1.65, "range": "1.41 eV, 53% of their mean size (0.17 eV without RPBE)", "signs": "agree"}, "formation_energy_eV": {"reaction": "5 CH4(g) + NH3(g) → CH3C(CH3)NCHCH2* + 7 H2(g)", "rev-vdW-DF2": 2.98, "r²SCAN+rVV10": 3.54, "optB88-vdW": 2.82, "RPBE": 4.85, "range": "2.03 eV, 57% of their mean size (0.72 eV without RPBE)", "signs": "agree"}, "desorption": {"about": "Whole, by detailed balance with an ideal gas, assuming that every collision sticks with no barrier, on 15 sites a nm². It may react sooner. The adsorbate's atoms vibrate harmonically on a rigid slab, with imaginary modes and those under 50 cm⁻¹ raised to that, which understates the entropy of what is loosely bound.", "°C": [200, 300, 400], "rev-vdW-DF2_zero_point_change_on_adsorbing_eV": 0.05, "free_energy_of_adsorption_at_10_Pa_eV": {"rev-vdW-DF2": [-1.3, -0.98, -0.65], "r²SCAN+rVV10": [-1.47, -1.15, -0.82], "optB88-vdW": [-1.38, -1.06, -0.73], "RPBE": [-0.06, 0.27, 0.59]}, "log10_rate_constant_per_s": {"rev-vdW-DF2": [-9.9, -4.7, -1.0], "r²SCAN+rVV10": [-11.7, -6.2, -2.3], "optB88-vdW": [-10.8, -5.4, -1.6], "RPBE": [3.3, 6.2, 8.3], "range": [15.0, 12.4, 10.6], "range_without_RPBE": [1.8, 1.5, 1.3]}}, "in_rev-vdW-DF2": {"bonded": "C to 1 Al (×2); N to 1 Al", "bonds_to_the_slab_Å": {"C1–Al(s)": [2.11], "N6–Al(s)": [2.03], "C7–Al(s)": [2.09]}, "own_bonds_Å": {"C1–C4": 1.44, "C4–N6": 1.31, "N6–C7": 1.49, "C7–C8": 1.53, "C7–C12": 1.53}, "bader_charge_e": -1.61, "bader_charges_e": {"C1": -0.53, "C4": 0.55, "N6": -1.37, "C7": -0.23, "C8": 0.01, "C12": 0.01}, "work_function_eV": {"clean": 3.87, "with_it": 3.63}, "largest_move_of_a_slab_atom_Å": 0.42, "wavenumbers_cm-1": "84 116 134 198 209 235 252 273 335 361 397 399 447 492 607 649 795 870 905 918 954 969 1032 1075 1123 1147 1192 1331 1341 1360 1407 1416 1425 1436 1444 1527 2874 2881 2938 2951 2964 2970 2990 3028 3054", "poses_and_their_eV_above_it_on_the_structures_mesh": [["C to 1 Al (×2); N to 1 Al", 0.0], ["C to 1 Al (×2); N to 1 Al", 0.2], ["C to 1 Al (×2); N to 1 Al", 0.23]], "structure_Å": "C1 0.00 0.00 2.20; H2 -0.30 0.85 2.82; H3 -0.81 -0.74 2.11; C4 1.28 -0.55 2.56; H5 1.91 0.06 3.21; N6 1.81 -1.64 2.03; C7 3.26 -1.90 2.20; C8 3.46 -3.31 2.75; H9 4.52 -3.61 2.69; H10 3.17 -3.35 3.82; H11 2.86 -4.06 2.23; C12 3.98 -0.92 3.13; H13 3.58 -0.96 4.16; H14 3.96 0.12 2.78; H15 5.04 -1.22 3.17; Al(s) 0.34 0.54 0.19; Al(s) 1.07 -2.34 0.28; Al(s) 3.84 -1.61 0.21"}, "run_times": ["a search for a fragment's poses with the learned potential PET-MAD (105 atoms): 836 s on 16 vCPUs (AMD EPYC).", "relaxations with a learned potential, and not DFT (105 atoms): 14 s on one shared H100.", "rev-vdW-DF2 relaxation of a slab, 4 runs (90 to 105 atoms): 31 to 116 s each on 16 vCPUs (AMD EPYC).", "rev-vdW-DF2 single point on a slab, with a search for lower electronic states, 3 runs (90 to 105 atoms): 22 to 587 s each on 16 vCPUs (AMD EPYC, Intel Xeon).", "r²SCAN+rVV10 single point on a slab, with a search for lower electronic states, 2 runs (90 to 105 atoms): 209 to 352 s each on 16 vCPUs (Intel Xeon).", "optB88-vdW single point on a slab, with a search for lower electronic states, 2 runs (90 to 105 atoms): 70 to 123 s each on 16 vCPUs (AMD EPYC, Intel Xeon).", "RPBE single point on a slab, with a search for lower electronic states, 2 runs (90 to 105 atoms): 30 to 205 s each on 16 vCPUs (AMD EPYC, Intel Xeon).", "rev-vdW-DF2 force constants of an adsorbate by finite differences in the DFT code, 3 runs (105 atoms): 647 to 729 s each on 16 vCPUs (AMD EPYC, Intel Xeon)."]}